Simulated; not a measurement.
{"formula": "Ti2MnPt", "space_group": "P4/mmm", "property": "plasma frequency and Fermi velocity", "method": {"name": "r²SCAN", "program": "The DFT code and BoltzTraP2 26.3.1", "known_error": "In our tests on 28 metals, its plasma frequencies missed the measured ones by 13% in the median and were mostly too high, most of all in the magnets Fe and FeSn, at 1.7 and 2.6 times the measured."}, "notes": ["BoltzTraP2 interpolated the bands from 324 irreducible k-points. The sums over the Fermi surface are at 300 K, without spin–orbit coupling. The plasma frequency is Drude's, unscreened. All electrons are taken to have one mean free path λ, which isn't calculated. Correlations that make electrons heavier are left out."], "caution": "The crystal's structure or ground state is in some doubt; see the notes after the results.", "structure": {"cell": {"a": 3.076, "c": 6.031}, "sites": [["Ti", "2g", 0, 0, 0.232], ["Mn", "1c", 0.5, 0.5, 0], ["Pt", "1d", 0.5, 0.5, 0.5]], "relaxed_in": "r²SCAN", "starting_structure": "a calculated one from the Open Quantum Materials Database"}, "values": {"plasma_frequency_eV": 4.64, "rms_fermi_velocity_1e5_m_per_s": 4.36, "resistivity_times_mean_free_path_1e-16_ohm_m2": 10.6, "lowest_plasma_frequency_eV": 3.55, "highest_plasma_frequency_eV": 5.1, "resistivity_times_mean_free_path_along_best_axis_1e-16_ohm_m2": 9.31, "resistivity_times_mean_free_path_along_worst_axis_1e-16_ohm_m2": 14.7}, "ground_state": {"method": "r²SCAN", "program": "dft", "energy_above_hull_meV_per_atom": 21, "magnetic_order": "none"}, "notes_on_the_results": {"notes": ["The plasma frequency is 5.10 eV in the ab plane and 3.55 along c, with a root mean square of 4.64. On their own k-mesh, these sums have 0.62 states per eV and atom at the Fermi level.", "The resistivity times λ is 9.31 × 10⁻¹⁶ Ω m² in the ab plane and 14.7 along c, with a harmonic mean of 10.6.", "The remaining notes are on the crystal's structure and ground state.", "Learned potentials relaxed some other structures of this formula and put them higher, and DFT didn't calculate them, so one may still be lower."]}, "run_times": {"this_property": ["r²SCAN single point with band energies, 3 runs (4 atoms, 810 k-points): from 8 s (bands at 324 k-points) to 13 s (bands at 320 k-points) on 4 vCPUs (AMD EPYC), summing to 30 s.", "BoltzTraP2, band interpolation and Boltzmann transport, 2 runs (4 atoms, 5 bands): 8 s (324 irreducible k-points) and 10 s (126 irreducible k-points) on 4 vCPUs (AMD EPYC).", "Together these used 3.2 vCPU-minutes."]}}